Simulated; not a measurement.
{"film": "amorphous InGaZnO₄ of low density (5.24 g/cm³)", "defect": "an oxygen vacancy", "series": "Oxygen vacancies in amorphous InGaZnO₄ of low density (5.24 g/cm³), from site to site", "method": "Plane-wave PAW DFT in our DFT code, at the one k-point (¼, ¼, ¼) and at the film's own fixed lattice. r²SCAN found the structures, with the middle of a smooth cutoff at 330 eV in the searches and then at 540 eV. HSE06, DD-PBE0 and HISS are single points at those structures, at 510 eV. DD-PBE0 has 1/ε∞ = 0.307 of exact exchange, by the film's calculated ε∞, and HISS is a double range-separated hybrid. An even number of electrons was relaxed without spin, and then tested for a lower magnetic state in r²SCAN, but in the hybrids only at saddles with a narrow gap. \"HSE06, relaxed\" is no single point, but has each structure converged again in HSE06. At each charge DFT relaxed starting structures about the site, and for a full shell that stayed there a learned potential proposed more. The lowest form at the site was taken, which needn't be the lowest in the cell. Where hops were searched, it then settled, step by step, into any lower minimum that it reaches with its electrons kept, either over less than 0.2 eV or, if that minimum is no hop away, by a way no higher than its lowest hop. Values are for the settled form unless they say otherwise. A vacancy lies at that O site of the perfect film which is left over when all O are matched to those by the least movement, so it can move while trapped electrons stay on some of the same metals. An ionised one often settles at another site, and its main level then includes that move. Annealing, which wasn't done, would let an ionised one find lower sites and the glass close up further about it, and so raise its levels. A formation energy has the Fermi level at the conduction edge, counts O from ½O₂ and H from ½H₂ at rest, and has Kumagai and Oba's correction for a charge's images. A level (q/q′) is the Fermi level at which those charges tie. Levels are counted from the same method's conduction edge in the perfect cell, with its atoms at rest, so a negative one is in the gap and a positive one in the band. That edge is at Γ, from a 2×2×2 mesh. Electrons that spread over more than a quarter of the atoms are the band's, and give no value. Atoms' shares and charges, lengths and harmonic wavenumbers are r²SCAN's. A free energy adds the ideal gas and three modes for each atom that comes or goes, and no other change in the film's vibrations or edges. To see whether the glass itself had relaxed, each full shell's form was undone, with any missing O put back in the best of up to 25 holes. A form one hop away wasn't, and may include such a gain. It's the end of one of the lowest few hops, and others may end lower. In, Ga and Zn count as bonded to O within 2.65, 2.35 and 2.5 Å, and to H within 2.45, 2.2 and 2.25. A bond to O is broken or made if it passes that by 0.15 Å on both sides. Coordinates are in Å from the O, the vacant site, the H or the middle of two H.", "film's_making": "The film is modelled by 8 cubic, periodic and stoichiometric cells of 168 atoms, with no surface and no hydrogen of their own. A learned potential cooled each from a melt, at 10 K/ps from 1,900 to 700 K, in a swollen box that it then released, which left it less dense, with wider voids. r²SCAN relaxed the cells to zero pressure, though a cube keeps a shear stress of about 1 GPa, and aged them: it put a vacancy (neutral, and +2) or a proton at each O, or a hydride beside each metal atom, relaxed, undid that and relaxed again, and kept any form that was over 0.04 eV lower with no O–O or metal–metal bond. A wider search can still find lower ones. A sputtered or ALD film isn't made so, and its structure may differ.", "known_errors": "At 34 sites r²SCAN's search was repeated with twice the effort and another seed. Of their 60 forms, 49 kept their energy within 0.05 eV. Seven came out lower, by up to 0.4 eV (about 30% of r²SCAN's gap), and four higher, by up to 0.75. Forms in five compositions were relaxed again in cells eight times as large, in r²SCAN at the lower cutoff and with no new search. Some bare vacancies then gave their electrons to the band, and fell by 0.4 to 1.5 eV (30% of r²SCAN's gap or more), so the small cell can hold forms that a film wouldn't. They were all three neutral ones whose filled level lay within 0.3 eV of the conduction edge, three of 13 from there to 0.7, and seven of nine at +1 within 0.6, but none of 13 deeper forms. With electrons kept at the defect, 39 levels moved by 0.05 eV (root mean square; 4% of that gap), and 81 formation energies by 0.06, but 20 others, in which more than five atoms move over 0.5 Å, by 0.18 (15%). At the same structures, 16 r²SCAN levels differed in VASP by 0.04 eV, and 40 formation energies by 0.07 (root mean squares; 3 and 5% of the gap). From each method's conduction edge, 29 levels lay on average 0.57 eV higher in r²SCAN than in the RPA with G₀W₀'s edge, and 0.40 higher in HSE06 (19 and 14% of G₀W₀'s gap). DD-PBE0's and HISS's differed from the RPA's by 2 and 5% of it (root mean squares), though their gaps are 17% wider. Where the ionised vacancy barely stays at its site, how far it settles depends on the search. ", "lab_check": "We found no measured thermodynamic level or formation energy of this defect in an amorphous film, so those and their trends with composition are unchecked. In crystalline ZnO, each method makes the vacancy deep, with no stable +1 charge, as is observed. Its filled level's depth there was 32% (1.0 eV) less than its absorption peak's energy in HSE06, which misses our bar of 0.8 eV, and 9 to 11% less in DD-PBE0 and HISS. With no bar set, 53 neutral vacancies' filled levels in amorphous InGaZnO₄ were compared with the mean optical depths of states in two sorts of transistor, which were put down to vacancies only by comparison with DFT. On average HSE06's were 17 and 31% too shallow, DD-PBE0's 36 and 13% too deep, and HISS's within 15%. HSE06's gap of amorphous InGaZnO₄ is 21% under measured ones, and DD-PBE0's and HISS's are 8 to 9% over.", "cell": {"atoms": "In24 Ga24 Zn24 O96", "side_Å": 13.49, "film's_density_g/cm³": 5.24}, "site": "cell 6, site 94 (In2Ga), an O that was chosen at random, apart from its cell's others", "that_O_in_the_perfect_film": {"its_metals_(and_how_many_O_each_has)": "Ga at 1.87 Å (5 O), In at 2.11 Å (5 O), In at 2.15 Å (5 O)", "Bader_charge_e": -1.3, "electron's_potential_energy_over_the_mean_at_O_eV": -0.09, "atoms_within_3.5_Å_xyz": "O 0.00 0.00 0.00; Ga 0.05 1.72 0.72; In -1.99 -0.43 0.54; In 1.49 -1.55 0.06; O -1.93 1.74 0.76; O 2.07 1.90 -0.15; O 1.81 -0.95 2.05; Ga 2.08 1.13 -1.82; O 2.38 -0.68 -1.72; O 0.14 1.70 2.60; O 0.45 1.23 -2.83; O -2.94 0.33 -1.21; O -1.76 -0.66 2.67; O 0.69 -3.16 -0.97; O -0.89 -1.39 -2.95; O -2.18 -2.47 0.87; In 0.19 -0.37 3.41; In -1.69 0.47 -2.97"}, "cell's_gap_eV": {"r²SCAN": 1.4, "HSE06": 2.55, "DD-PBE0": 3.81, "HISS": 3.44, "HSE06, relaxed": 2.63}, "calculated_static_permittivity_in_the_correction": 10.0, "charges": [{"charge": "+2", "starting_structures": "29, of which 13 went to another place or bonding", "has_settled_at_another_O_site": {"its_metals_(and_how_many_O_each_has)": "Zn at 2.01 Å (5 O), Zn at 2.10 Å (4 O), In at 2.11 Å (5 O), In at 2.19 Å (6 O)", "Bader_charge_e": -1.29, "electron's_potential_energy_over_the_mean_at_O_eV": 0.27}, "from_the_chosen_site_Å": 2.9, "film's_change": {"furthest_move": "O by 2.35 Å", "move_over_0.5_Å": "1 O and 1 Zn", "bonds_broken": "2 In–O and 2 Zn–O", "bonds_made": "2 In–O, 1 Ga–O and 1 Zn–O"}, "atoms_within_3.5_Å_xyz": "O 1.20 -1.49 -1.30; O -1.67 0.74 -1.44; In -0.52 -0.76 -2.21; Zn 1.53 -1.84 0.45; O -1.65 -1.27 1.45; Zn 1.79 1.44 1.08; O 0.07 1.48 2.14; In -1.96 0.80 1.62; O 2.43 -0.40 1.46; O 2.69 1.54 -0.71; O -1.74 2.73 0.64; Ga -1.70 2.67 -1.25", "formation_energy_eV": {"r²SCAN": 3.06, "HSE06": 3.26, "DD-PBE0": 4.36, "HISS": 4.2, "HSE06, relaxed": 3.34}, "of_which_the_images'_correction_in_r²SCAN_eV": 0.49, "formation_energy_at_the_chosen_site,_before_it_settles_eV": {"r²SCAN": 3.65, "HSE06": 3.96, "DD-PBE0": 5.1, "HISS": 5.02, "HSE06, relaxed": 4.03}}, {"charge": "+1", "starting_structures": "5, of which 2 gave electrons to the conduction band", "trapped_electrons": {"of_the_highest_filled_level": "In with 4 O has 21% (and gains 0.37 e), In with 4 O has 15% (and gains 0.26 e)", "closest_of_those_metals": "In–In at 3.15 Å, against 3.68 in the perfect film"}, "film's_change": {"furthest_move": "O by 1.17 Å", "move_over_0.5_Å": "3 O, 1 In and 1 Ga", "bonds_broken": "1 In–O and 2 Zn–O", "bonds_made": "2 In–O and 1 Ga–O"}, "trapped_electrons'_Kohn–Sham_level_eV": {"r²SCAN": -0.75, "HSE06": -1.33, "DD-PBE0": -2.42, "HISS": -1.86, "HSE06, relaxed": -1.34}, "formation_energy_eV": {"r²SCAN": 3.8, "HSE06": 3.9, "DD-PBE0": 4.54, "HISS": 4.68, "HSE06, relaxed": 3.95}, "of_which_the_images'_correction_in_r²SCAN_eV": 0.08}, {"charge": "0", "starting_structures": "34, of which 4 gave electrons to the conduction band", "trapped_electrons": {"of_the_highest_filled_level": "In with 4 O has 20% (and gains 0.61 e), In with 4 O has 16% (and gains 0.45 e)", "closest_of_those_metals": "In–In at 2.81 Å, against 3.68 in the perfect film"}, "film's_change": {"furthest_move": "O by 1.21 Å", "move_over_0.5_Å": "4 O, 1 In and 1 Ga", "bonds_broken": "1 In–O and 1 Zn–O", "bonds_made": "2 In–O and 1 Ga–O"}, "atoms_within_3.5_Å_xyz": "In -1.58 -0.55 0.40; In 1.05 -1.50 0.14; O -1.33 1.55 0.72; Ga 0.47 1.78 1.13; O 1.37 0.12 1.72; O 2.23 -0.57 -1.48; O 2.04 2.00 -0.13; Ga 1.96 1.18 -1.80; O 0.34 1.52 -2.63; O -2.82 0.33 -1.21; O -1.77 -0.65 2.64; O -0.66 -1.41 -3.05; In -1.51 0.43 -3.05; O 0.85 -3.10 -1.33; O -2.26 -2.51 0.90", "trapped_electrons'_Kohn–Sham_level_eV": {"r²SCAN": -0.54, "HSE06": -1.12, "DD-PBE0": -2.17, "HISS": -1.59, "HSE06, relaxed": -1.24}, "formation_energy_eV": {"r²SCAN": 3.49, "HSE06": 3.29, "DD-PBE0": 3.42, "HISS": 3.76, "HSE06, relaxed": 3.29}}], "level_(+2/0)_from_the_conduction_edge_eV": {"r²SCAN": 0.21, "HSE06": 0.01, "DD-PBE0": -0.47, "HISS": -0.22, "HSE06, relaxed": -0.03}, "stable_charge_at_the_conduction_edge,_before_any_hop": {"r²SCAN": "+2", "HSE06": "+2", "DD-PBE0": "0", "HISS": "0", "HSE06, relaxed": "0"}, "those_methods_agree_on_it": false, "levels_with_every_charge_at_the_chosen_site_eV": {"(+2/0)": {"r²SCAN": -0.08, "HSE06": -0.34, "DD-PBE0": -0.84, "HISS": -0.63, "HSE06, relaxed": -0.37}, "(+2/+1)": {"r²SCAN": 0.15, "HSE06": -0.06, "DD-PBE0": -0.56, "HISS": -0.34, "HSE06, relaxed": -0.08}, "(+1/0)": {"r²SCAN": -0.31, "HSE06": -0.61, "DD-PBE0": -1.13, "HISS": -0.92, "HSE06, relaxed": -0.66}}, "correlation_energy_U_there,_the_second_electron's_level_less_the_first's_eV": {"r²SCAN": -0.46, "HSE06": -0.56, "DD-PBE0": -0.57, "HISS": -0.58, "HSE06, relaxed": -0.58}, "notes": ["At charge +1, the program warns of unconfirmed_state in r²SCAN, HSE06, DD-PBE0, HISS and relaxed HSE06."], "note_on_the_runs": "A run of rough relaxations has up to four, with the time of all and the steps of the longest.", "run_times": ["rough r²SCAN relaxations of a search, in our DFT code, 43 runs (167 to 168 atoms): 49 to 917 s each on 8 vCPUs (AMD EPYC).", "relaxations with a learned potential, and not DFT, 2 runs (167 atoms): 3 to 6 s each on one shared H100.", "r²SCAN relaxation and single point, in our DFT code, 5 runs (167 to 168 atoms): 252 to 1,092 s each on 8 vCPUs (AMD EPYC).", "single points in HSE06, DD-PBE0, HISS, with the search for lower states, in our DFT code, 5 runs (167 to 168 atoms): 39 to 170 s each on one H200.", "HSE06 relaxation and single point, in our DFT code, 5 runs (167 to 168 atoms): 24 to 65 s each on one H200.", "rough r²SCAN relaxations of a search, in our DFT code, 3 runs (167 atoms): 218 to 640 s each on 4 vCPUs (AMD EPYC, Intel Xeon).", "the molecule O₂ in each method, in our DFT code (2 atoms): 46 s on one H200.", "r²SCAN force constants by finite differences, in our DFT code (168 atoms): 387 s on 8 vCPUs (AMD EPYC).", "single points in r²SCAN, HSE06, DD-PBE0, HISS, with the search for lower states, in our DFT code (168 atoms): 127 s on one H200.", "single points in HSE06, with the search for lower states, in our DFT code (168 atoms): 37 s on one H200."]}